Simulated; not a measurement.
{"formula": "PbCu2O2", "space_group": "C2/c", "property": "the gap and the moments in a hybrid functional", "method": {"name": "a hybrid functional, starting from the crystal as relaxed in r²SCAN", "program": "dft", "settings": {"hybrid": "r2SCAN0"}, "run_in": "r²SCAN0", "as_run": ["The DFT code calculated the crystal as relaxed in r²SCAN, with no atom moved, in r²SCAN0, which has 25% exact exchange at every range, with the rest of exchange and correlation from r²SCAN."], "in_general": "Bands and any moments are made self-consistent in the hybrid from the ground state's magnetic order, with atoms held and without spin–orbit coupling. The less a crystal screens, the more exact exchange it needs. In our tests against 125 nonmagnetic solids' measured gaps, HSE06 was mostly nearer where PBE0 gave under 5 eV, which averaged 0.5 too wide. PBE0 was nearer above. Beyond 6.5 eV both fell short. The DFT code gives the levels and the moments, and our own scripts find the band edges among them.", "caveats": ["Spin–orbit coupling, which is left out, may narrow this gap. In our tests on 186 insulators with lead, pooled over methods from PBE and r²SCAN to hybrids and G₀W₀, it took 0.3 eV off the gap in the median, and up to 1.4."]}, "notes": ["The DFT code calculated the crystal as relaxed in r²SCAN, with no atom moved, in r²SCAN0, which has 25% exact exchange at every range, with the rest of exchange and correlation from r²SCAN."], "structure": {"cell": {"a": 8.125, "b": 8.349, "c": 6.013, "beta": 132.51}, "sites": [["Pb", "4e", 0, 0.3769, 0.25], ["Cu", "4a", 0, 0, 0], ["Cu", "4c", 0.25, 0.25, 0], ["O", "8f", 0.1709, 0.1803, 0.2074]], "relaxed_in": "r²SCAN", "starting_structure": "a measured one from the Crystallography Open Database"}, "values": {"band_gap_by_r²SCAN0_in_eV": 2.48}, "notes_on_the_results": {"notes": ["Band gap (r²SCAN0): 2.48 eV, indirect, from the zone-boundary point k = (0.5, 0.5, 0) to the zone-boundary point k = (0, 1, 0). The least direct gap is 2.61 eV, at the zone-boundary point k = (0, 1, 0). Spin–orbit coupling, which is left out, may narrow this gap. In our tests on 186 insulators with lead, pooled over methods from PBE and r²SCAN to hybrids and G₀W₀, it took 0.3 eV off the gap in the median, and up to 1.4. r²SCAN's own gap is 0.85 eV, from the zone-boundary point k = (0.5, 0.5, −0.5) to the zone-boundary point k = (0, 1, 0), and its least direct gap is 0.99 eV. Here k is in the reciprocal axes of the conventional cell."]}, "run_times": {"this_calculation": ["r²SCAN0 single point (10 atoms, 5×5×5 k-mesh): 36 s on 16 vCPUs (AMD EPYC).", "r²SCAN0 single point with band energies (10 atoms, 5×5×5 k-mesh, bands at 7 k-points): 63 s on 16 vCPUs (AMD EPYC).", "Together these used 26 vCPU-minutes."]}}